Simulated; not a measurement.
{"material": "YSn₃ on SiGe(110)", "family": "metallic compounds on silicon and germanium", "design": {"semiconductor": "SiGe", "face": "(110)", "contact": "YSn3"}, "name": "YSn₃ on SiGe(110)", "semiconductor": "SiGe", "semiconductor_face": "(110)", "contact": "YSn3", "contact_structure": "relaxed from COD 4343790", "contact_space_group": "Pm-3m", "spin": "none, so any magnetic order is left out", "terminating_element": null, "segregated_element": null, "method": "Periodic cells of alternating semiconductor and contact, each with two interfaces and its own orientation of the contact, which takes the strain. The learned potential PET-MAD chose each cell's endings and arrangement. Our DFT code then relaxed all but the semiconductor's middle in r²SCAN (PAW, 480 eV). A barrier joins r²SCAN's Fermi level to the bulk's HSE06 band edges through the electrostatic potential in that middle, with spin–orbit coupling in the valence edge. It and the interface energy are means of the cell's two interfaces. The interface energy is against the bulk semiconductor and the strained contact, whose strain energy is the learned potential's, at the chemical potentials given, which are in the middle of any range that is left free, and against the pure element for any added atoms. That with no reservoir has each cell at the potentials that favour it least, of those that the two crystals allow. A relaxation has settled once its forces are under 0.12 eV/Å and the next step promises under 0.03 eV, or once they are under 0.35 eV/Å and two steps have gained under 0.03 eV.", "check_against_measurements": {"summary": "This method failed its comparison with measurements on such contacts. Against published barriers of 12 compound contacts on Si and Ge, half of them sputtered nitrides and most with one reading, it was 0.30 eV off (root mean square). The difference between two contacts was 0.36 eV off, which is worse than the 0.26 eV of predicting none, and had the right sign in only 7 of 18 pairs that differ by 0.2 eV or more. Three of the nitrides, including the worst miss, had an amorphous layer at the interface, which the calculation lacks, but it fails without them too. SiGe and interface energies are unchecked. So these values are this method's, and aren't known to be a real contact's.", "properties": {}}, "notes": ["every interface is clean and at 0 K; the search lets the outer 3 to 4 Å of each crystal mix, which for a reactive metal can take up most or all of the contact, as that may be only 11 Å thick", "the search is short and can miss the lowest arrangement, and the barriers have no image lowering or band bending", "the k-mesh is shifted to leave out the zone's centre, so states at a band's very edge aren't sampled; a negative barrier means that the Fermi level lies in the band, and its size is rough", "VASP supplied the band edges' small steps from the k-mesh to the true extrema, and the spin–orbit shift", "SiGe is an ordered crystal, which stands for the alloy with equal parts"], "electron_barrier_eV": 0.77, "hole_barrier_eV": 0.26, "hse06_band_gap_eV": 1.03, "interface_energy_J_per_m2": 0.34, "interface_energy_with_no_reservoir_J_per_m2": 0.88, "values_are": "means over the cells", "cells_without_a_result": 0, "barrier_standard_error_eV": 0.1, "barrier_standard_error_is": "from the 0.14 eV by which such a contact's cells usually scatter", "chemical_potentials_against_the_elements_eV": {"Si": 0.01, "Ge": 0.01, "Y": -1.02, "Sn": -0.33}, "cells": [{"contact_face": "(110)", "contact_strains_percent": [2.2, 2.2], "area_angstrom2": 65.2, "formula": "Ge39Si39Sn22Y12", "electron_barrier_eV": 0.77, "hole_barrier_eV": 0.27, "interface_energy_J_per_m2": 0.34, "k_mesh": [4, 4, 1], "largest_force_eV_per_angstrom": 0.087, "relaxation_settled": true, "thickest_mixed_layer_angstrom": 0.0, "contact_atoms": 34, "contact_atoms_over_3.6_angstrom_from_the_semiconductors": 24, "structure_from_the_learned_potential": {"lattice_angstrom": [[3.921, 5.545, 0.0], [-7.841, 5.545, 0.0], [-3.925, -0.038, 40.215]], "species": ["Sn", "Sn", "Y", "Y", "Sn", "Sn", "Sn", "Sn", "Y", "Y", "Y", "Si", "Ge", "Ge", "Si", "Ge", "Si", "Ge", "Ge", "Si", "Si", "Si", "Ge", "Si", "Si", "Ge", "Ge", "Si", "Ge", "Si", "Si", "Si", "Ge", "Ge", "Ge", "Si", "Si", "Si", "Ge", "Ge", "Ge", "Si", "Si", "Si", "Ge", "Ge", "Ge", "Si", "Si", "Si", "Ge", "Ge", "Ge", "Si", "Si", "Si", "Ge", "Ge", "Ge", "Si", "Si", "Si", "Ge", "Ge", "Ge", "Si", "Si", "Si", "Ge", "Ge", "Ge", "Ge", "Si", "Ge", "Ge", "Si", "Si", "Ge", "Si", "Si", "Si", "Ge", "Ge", "Si", "Ge", "Si", "Ge", "Ge", "Si", "Y", "Y", "Y", "Sn", "Sn", "Sn", "Sn", "Y", "Y", "Sn", "Sn", "Sn", "Sn", "Sn", "Sn", "Sn", "Sn", "Y", "Y", "Sn", "Sn", "Sn", "Sn"], "cartesian_positions_angstrom": [[-1.776, 8.946, -17.082], [2.232, 6.28, -16.974], [-3.791, 6.135, -16.954], [0.267, 3.502, -16.789], [-4.544, 8.922, -15.388], [-2.562, 3.553, -15.044], [-0.758, 5.839, -14.409], [-6.415, 6.939, -14.308], [-1.695, 9.362, -14.132], [2.326, 6.066, -13.908], [-3.589, 6.649, -13.013], [1.912, 2.831, -11.967], [-0.046, 4.331, -11.954], [-3.924, 9.847, -11.928], [-1.868, 2.692, -11.925], [-3.825, 4.089, -11.745], [-1.929, 8.404, -11.532], [-5.917, 6.962, -9.925], [-1.913, 1.432, -9.848], [0.052, 5.565, -9.874], [-3.931, 11.062, -9.838], [-3.961, 5.529, -9.817], [-1.967, 6.874, -9.717], [-5.878, 8.309, -7.906], [-1.945, 2.78, -7.867], [0.016, 4.175, -7.894], [-3.915, 9.703, -7.854], [-1.965, 8.311, -7.8], [-3.924, 4.152, -7.836], [-3.929, 5.547, -5.881], [-7.843, 5.545, -5.89], [0.014, 5.536, -5.902], [-1.954, 6.914, -5.86], [-5.884, 6.944, -5.909], [1.965, 6.943, -5.892], [-1.96, 8.317, -3.921], [-5.881, 8.317, -3.921], [-1.96, 2.772, -3.921], [-3.921, 4.158, -3.921], [-3.921, 9.703, -3.921], [0.0, 4.158, -3.921], [-3.921, 5.545, -1.96], [0.0, 0.0, -1.96], [0.0, 5.545, -1.96], [-1.96, 6.931, -1.96], [-5.881, 6.931, -1.96], [1.96, 6.931, -1.96], [-1.96, 8.317, 0.0], [-5.881, 8.317, 0.0], [-1.96, 2.772, 0.0], [-3.921, 4.158, 0.0], [-3.921, 9.703, 0.0], [0.0, 4.158, 0.0], [-3.921, 5.545, 1.96], [-7.841, 5.545, 1.96], [0.0, 5.545, 1.96], [-1.96, 6.931, 1.96], [-5.881, 6.931, 1.96], [1.96, 6.931, 1.96], [-1.96, 8.317, 3.921], [1.96, 2.772, 3.921], [-1.96, 2.772, 3.921], [-3.921, 4.158, 3.921], [-3.921, 9.703, 3.921], [0.0, 4.158, 3.921], [-3.912, 5.534, 5.902], [-7.855, 5.545, 5.883], [-0.009, 5.543, 5.89], [-1.961, 6.942, 5.893], [-5.88, 6.912, 5.86], [1.951, 6.94, 5.908], [-3.934, 9.693, 7.838], [1.946, 2.762, 7.799], [-0.007, 4.151, 7.851], [-3.915, 4.173, 7.895], [-1.955, 8.323, 7.868], [-1.971, 2.758, 7.905], [-5.904, 6.866, 9.714], [-3.975, 11.065, 9.824], [-0.027, 5.508, 9.836], [-3.884, 5.558, 9.881], [-1.928, 6.968, 9.847], [1.908, 6.948, 9.92], [-5.878, 8.388, 11.531], [-3.849, 9.612, 11.747], [-1.883, 8.226, 11.926], [-0.027, 4.282, 11.917], [-3.982, 4.323, 11.96], [-2.03, 2.814, 11.956], [0.314, 1.076, 13.024], [-1.633, 6.035, 13.902], [2.186, 3.803, 14.133], [1.394, 6.925, 14.288], [-4.714, 5.838, 14.453], [-2.592, 9.066, 15.027], [-0.656, 3.354, 15.393], [-3.681, 3.481, 16.785], [0.134, 0.57, 16.945], [-1.694, 6.254, 16.972], [2.148, 3.382, 17.08], [-4.758, 6.178, 18.342], [-0.736, 3.427, 18.484], [-2.691, 8.922, 18.359], [1.103, 6.191, 18.49], [0.252, 0.648, 20.103], [-3.817, 3.347, 20.104], [2.336, 3.365, 20.108], [-2.035, 6.128, 20.11], [-2.686, 8.914, 21.858], [1.101, 6.182, 21.721], [-4.76, 6.167, 21.866], [-0.725, 3.427, 21.732]]}, "structure_relaxed_in_r2scan": {"lattice_angstrom": [[3.921, 5.545, 0.0], [-7.841, 5.545, 0.0], [-3.901, 0.016, 40.101]], "species": ["Sn", "Sn", "Y", "Y", "Sn", "Sn", "Sn", "Sn", "Y", "Y", "Y", "Si", "Ge", "Ge", "Si", "Ge", "Si", "Ge", "Ge", "Si", "Si", "Si", "Ge", "Si", "Si", "Ge", "Ge", "Si", "Ge", "Si", "Si", "Si", "Ge", "Ge", "Ge", "Si", "Si", "Si", "Ge", "Ge", "Ge", "Si", "Si", "Si", "Ge", "Ge", "Ge", "Si", "Si", "Si", "Ge", "Ge", "Ge", "Si", "Si", "Si", "Ge", "Ge", "Ge", "Si", "Si", "Si", "Ge", "Ge", "Ge", "Si", "Si", "Si", "Ge", "Ge", "Ge", "Ge", "Si", "Ge", "Ge", "Si", "Si", "Ge", "Si", "Si", "Si", "Ge", "Ge", "Si", "Ge", "Si", "Ge", "Ge", "Si", "Y", "Y", "Y", "Sn", "Sn", "Sn", "Sn", "Y", "Y", "Sn", "Sn", "Sn", "Sn", "Sn", "Sn", "Sn", "Sn", "Y", "Y", "Sn", "Sn", "Sn", "Sn"], "cartesian_positions_angstrom": [[-1.692, 8.882, -17.0], [2.06, 6.115, -16.841], [-3.761, 6.15, -16.818], [0.033, 3.362, -16.736], [-4.627, 8.971, -15.394], [-2.727, 3.504, -14.947], [-0.923, 6.219, -14.94], [-6.544, 7.054, -14.253], [-1.83, 9.491, -14.085], [2.109, 5.941, -13.714], [-3.706, 6.709, -12.921], [1.924, 2.832, -11.841], [0.036, 4.383, -11.956], [-3.88, 9.793, -11.84], [-1.798, 2.762, -11.918], [-3.81, 4.092, -11.742], [-1.874, 8.338, -11.554], [-5.887, 6.918, -9.868], [-1.894, 1.441, -9.842], [0.088, 5.551, -9.845], [-3.921, 11.058, -9.799], [-3.919, 5.507, -9.784], [-1.928, 6.858, -9.702], [-5.865, 8.302, -7.874], [-1.919, 2.788, -7.86], [0.042, 4.179, -7.866], [-3.908, 9.695, -7.836], [-1.954, 8.31, -7.799], [-3.906, 4.141, -7.816], [-3.916, 5.545, -5.873], [-7.838, 5.541, -5.881], [0.025, 5.539, -5.887], [-1.944, 6.915, -5.861], [-5.876, 6.932, -5.894], [1.976, 6.946, -5.891], [-1.96, 8.317, -3.921], [-5.881, 8.317, -3.921], [-1.96, 2.772, -3.921], [-3.921, 4.158, -3.921], [-3.921, 9.703, -3.921], [0.0, 4.158, -3.921], [-3.921, 5.545, -1.96], [0.0, 0.0, -1.96], [0.0, 5.545, -1.96], [-1.96, 6.931, -1.96], [-5.881, 6.931, -1.96], [1.96, 6.931, -1.96], [-1.96, 8.317, 0.0], [-5.881, 8.317, 0.0], [-1.96, 2.772, 0.0], [-3.921, 4.158, 0.0], [-3.921, 9.703, 0.0], [0.0, 4.158, 0.0], [-3.921, 5.545, 1.96], [-7.841, 5.545, 1.96], [0.0, 5.545, 1.96], [-1.96, 6.931, 1.96], [-5.881, 6.931, 1.96], [1.96, 6.931, 1.96], [-1.96, 8.317, 3.921], [1.96, 2.772, 3.921], [-1.96, 2.772, 3.921], [-3.921, 4.158, 3.921], [-3.921, 9.703, 3.921], [0.0, 4.158, 3.921], [-3.899, 5.539, 5.889], [-7.841, 5.544, 5.875], [-0.0, 5.54, 5.882], [-1.949, 6.946, 5.892], [-5.868, 6.916, 5.862], [1.961, 6.932, 5.895], [-3.912, 9.685, 7.819], [1.961, 2.765, 7.803], [0.006, 4.15, 7.838], [-3.885, 4.178, 7.869], [-1.926, 8.332, 7.863], [-1.95, 2.756, 7.876], [-5.858, 6.857, 9.708], [-3.928, 11.05, 9.789], [-0.009, 5.512, 9.803], [-3.842, 5.55, 9.85], [-1.903, 6.984, 9.846], [1.945, 6.918, 9.87], [-5.803, 8.336, 11.562], [-3.819, 9.636, 11.75], [-1.81, 8.302, 11.923], [0.032, 4.248, 11.845], [-3.897, 4.381, 11.961], [-2.006, 2.832, 11.846], [0.202, 1.167, 12.927], [-1.82, 5.937, 13.72], [2.078, 3.95, 14.094], [1.286, 7.058, 14.261], [-4.85, 6.226, 14.946], [-2.743, 9.042, 14.958], [-0.717, 3.429, 15.407], [-3.898, 3.374, 16.742], [0.171, 0.617, 16.826], [-1.858, 6.122, 16.85], [2.24, 3.355, 17.01], [-4.733, 6.118, 18.362], [-0.843, 3.363, 18.426], [-2.786, 8.888, 18.395], [1.149, 6.137, 18.464], [0.209, 0.569, 20.055], [-3.73, 3.347, 20.054], [2.155, 3.272, 20.058], [-1.822, 6.137, 20.056], [-2.775, 8.893, 21.721], [1.153, 6.14, 21.656], [-4.724, 6.121, 21.754], [-0.831, 3.372, 21.69]]}}, {"contact_face": "(110)", "contact_strains_percent": [-3.6, -3.6], "area_angstrom2": 87.0, "formula": "Ge58Si54Sn36Y17", "electron_barrier_eV": 0.77, "hole_barrier_eV": 0.26, "interface_energy_J_per_m2": 0.34, "k_mesh": [4, 2, 1], "largest_force_eV_per_angstrom": 0.107, "relaxation_settled": true, "thickest_mixed_layer_angstrom": 1.3, "contact_atoms": 53, "contact_atoms_over_3.6_angstrom_from_the_semiconductors": 35, "structure_from_the_learned_potential": {"lattice_angstrom": [[7.841, 0.0, 0.0], [0.0, 11.089, 0.0], [-1.295, 0.956, 43.807]], "species": ["Sn", "Sn", "Sn", "Sn", "Y", "Y", "Sn", "Ge", "Y", "Sn", "Y", "Ge", "Ge", "Si", "Ge", "Ge", "Si", "Si", "Si", "Si", "Si", "Si", "Ge", "Ge", "Si", "Ge", "Ge", "Ge", "Ge", "Ge", "Si", "Ge", "Si", "Si", "Si", "Si", "Si", "Si", "Si", "Ge", "Ge", "Ge", "Ge", "Si", "Si", "Si", "Si", "Ge", "Ge", "Ge", "Ge", "Si", "Si", "Si", "Si", "Ge", "Ge", "Ge", "Ge", "Si", "Si", "Si", "Si", "Ge", "Ge", "Ge", "Ge", "Si", "Si", "Si", "Si", "Ge", "Ge", "Ge", "Ge", "Si", "Si", "Si", "Si", "Ge", "Ge", "Ge", "Ge", "Si", "Si", "Si", "Si", "Ge", "Ge", "Ge", "Ge", "Si", "Si", "Si", "Si", "Ge", "Ge", "Ge", "Ge", "Ge", "Ge", "Si", "Ge", "Si", "Si", "Si", "Ge", "Si", "Si", "Ge", "Ge", "Si", "Ge", "Ge", "Si", "Ge", "Ge", "Si", "Y", "Si", "Y", "Ge", "Ge", "Ge", "Sn", "Sn", "Sn", "Y", "Y", "Sn", "Sn", "Sn", "Sn", "Sn", "Sn", "Sn", "Sn", "Sn", "Y", "Y", "Y", "Sn", "Sn", "Sn", "Sn", "Sn", "Sn", "Sn", "Sn", "Sn", "Y", "Y", "Y", "Sn", "Sn", "Sn", "Sn", "Sn", "Sn", "Sn", "Sn", "Sn", "Y", "Y", "Y"], "cartesian_positions_angstrom": [[6.581, 4.328, -17.775], [1.357, 0.573, -17.563], [4.538, 8.606, -17.039], [2.281, 6.597, -17.187], [4.166, 1.074, -16.31], [7.25, 6.904, -16.175], [7.057, 10.098, -16.111], [6.854, 1.885, -16.251], [1.29, 3.61, -16.067], [4.241, 4.432, -16.066], [2.102, 9.446, -15.172], [2.02, 1.545, -13.914], [1.828, 6.896, -13.841], [7.793, 5.355, -13.808], [5.851, 7.023, -13.754], [5.963, 1.446, -13.778], [3.902, 5.637, -13.752], [0.073, 11.133, -13.719], [3.979, 11.108, -13.69], [1.939, 8.272, -11.814], [1.989, 2.732, -11.81], [5.884, 2.821, -11.807], [3.909, 4.175, -11.824], [0.022, 9.709, -11.764], [5.91, 8.311, -11.767], [0.035, 4.144, -11.759], [3.922, 9.668, -11.759], [5.88, 1.389, -9.853], [1.975, 6.932, -9.814], [1.974, 1.392, -9.816], [3.928, 5.538, -9.834], [5.89, 6.933, -9.802], [0.01, 11.099, -9.811], [0.012, 5.548, -9.81], [3.919, 11.082, -9.81], [5.882, 2.767, -7.87], [1.964, 8.322, -7.851], [1.968, 2.775, -7.851], [5.887, 8.314, -7.838], [3.928, 4.162, -7.858], [7.846, 4.156, -7.852], [0.003, 9.71, -7.846], [3.93, 9.704, -7.841], [0.002, 0.004, -5.882], [0.003, 5.54, -5.885], [3.924, 0.003, -5.881], [3.923, 5.543, -5.888], [5.886, 6.928, -5.878], [5.884, 1.392, -5.892], [1.963, 6.932, -5.887], [1.965, 1.389, -5.885], [1.96, 2.772, -3.921], [1.96, 8.317, -3.921], [5.881, 2.772, -3.921], [5.881, 8.317, -3.921], [0.0, 9.703, -3.921], [0.0, 4.158, -3.921], [3.921, 9.703, -3.921], [3.921, 4.158, -3.921], [3.921, 5.545, -1.96], [3.921, 0.0, -1.96], [0.0, 5.545, -1.96], [0.0, 0.0, -1.96], [1.96, 1.386, -1.96], [1.96, 6.931, -1.96], [5.881, 1.386, -1.96], [5.881, 6.931, -1.96], [5.881, 8.317, 0.0], [5.881, 2.772, 0.0], [1.96, 8.317, 0.0], [1.96, 2.772, 0.0], [3.921, 4.158, 0.0], [3.921, 9.703, 0.0], [0.0, 4.158, 0.0], [0.0, 9.703, 0.0], [0.0, 0.0, 1.96], [0.0, 5.545, 1.96], [3.921, 0.0, 1.96], [3.921, 5.545, 1.96], [5.881, 6.931, 1.96], [5.881, 1.386, 1.96], [1.96, 6.931, 1.96], [1.96, 1.386, 1.96], [1.96, 2.772, 3.921], [1.96, 8.317, 3.921], [5.881, 2.772, 3.921], [5.881, 8.317, 3.921], [0.0, 9.703, 3.921], [0.0, 4.158, 3.921], [3.921, 9.703, 3.921], [3.921, 4.158, 3.921], [3.916, 5.578, 5.856], [3.92, -0.035, 5.915], [-0.004, 5.577, 5.849], [-0.005, -0.031, 5.928], [1.96, 1.352, 5.876], [1.954, 6.969, 5.9], [5.879, 1.355, 5.874], [5.879, 6.966, 5.901], [0.002, 4.096, 7.716], [3.921, 4.104, 7.736], [1.933, 8.339, 7.891], [3.916, 9.701, 7.929], [5.88, 8.309, 7.913], [5.88, 2.735, 7.834], [1.958, 2.732, 7.834], [7.818, 9.732, 7.972], [0.02, 5.477, 9.633], [3.904, 5.487, 9.652], [1.943, 6.925, 9.803], [5.939, 6.904, 9.851], [3.885, 11.155, 9.88], [5.852, 1.442, 9.864], [1.923, 1.463, 9.868], [7.821, 11.154, 9.985], [-0.005, 4.231, 11.652], [3.754, 4.263, 11.725], [5.795, 2.981, 11.756], [3.951, 7.402, 11.895], [1.891, 2.701, 11.971], [0.152, 7.134, 12.242], [3.974, 10.547, 12.184], [0.055, 10.752, 12.399], [1.968, 9.283, 12.792], [5.98, 9.204, 13.372], [2.578, 5.733, 14.015], [5.122, 2.159, 14.189], [2.309, 0.757, 14.319], [-0.003, 3.935, 14.502], [2.395, 8.673, 15.442], [5.122, 5.248, 15.474], [7.696, 7.076, 15.538], [7.468, 1.163, 15.836], [5.066, 10.446, 15.786], [2.698, 3.375, 16.017], [2.713, 0.536, 17.609], [5.318, 7.867, 17.382], [0.045, 4.394, 17.628], [0.056, 9.764, 17.712], [2.717, 6.165, 17.74], [5.314, 2.552, 17.838], [2.727, 8.954, 19.325], [5.298, 5.288, 19.435], [0.145, 1.503, 19.309], [0.021, 7.056, 19.347], [2.66, 3.346, 19.374], [5.288, 10.756, 19.324], [0.13, 9.855, 21.074], [2.664, 6.197, 21.073], [5.369, 2.42, 21.085], [5.302, 8.081, 21.129], [0.108, 4.276, 21.052], [2.754, 0.622, 21.168], [0.014, 7.039, 22.88], [2.674, 3.355, 22.858], [5.299, 10.781, 22.93], [5.352, 5.275, 22.729], [0.151, 1.518, 22.83], [2.718, 8.96, 22.849], [5.232, 8.162, 24.611], [0.197, 4.299, 24.511], [2.801, 0.592, 24.646], [2.723, 6.158, 24.333], [5.376, 2.528, 24.352], [0.112, 9.819, 24.429]]}, "structure_relaxed_in_r2scan": {"lattice_angstrom": [[7.841, 0.0, 0.0], [0.0, 11.089, 0.0], [-1.396, 0.789, 43.883]], "species": ["Sn", "Sn", "Sn", "Sn", "Y", "Y", "Sn", "Ge", "Y", "Sn", "Y", "Ge", "Ge", "Si", "Ge", "Ge", "Si", "Si", "Si", "Si", "Si", "Si", "Ge", "Ge", "Si", "Ge", "Ge", "Ge", "Ge", "Ge", "Si", "Ge", "Si", "Si", "Si", "Si", "Si", "Si", "Si", "Ge", "Ge", "Ge", "Ge", "Si", "Si", "Si", "Si", "Ge", "Ge", "Ge", "Ge", "Si", "Si", "Si", "Si", "Ge", "Ge", "Ge", "Ge", "Si", "Si", "Si", "Si", "Ge", "Ge", "Ge", "Ge", "Si", "Si", "Si", "Si", "Ge", "Ge", "Ge", "Ge", "Si", "Si", "Si", "Si", "Ge", "Ge", "Ge", "Ge", "Si", "Si", "Si", "Si", "Ge", "Ge", "Ge", "Ge", "Si", "Si", "Si", "Si", "Ge", "Ge", "Ge", "Ge", "Ge", "Ge", "Si", "Ge", "Si", "Si", "Si", "Ge", "Si", "Si", "Ge", "Ge", "Si", "Ge", "Ge", "Si", "Ge", "Ge", "Si", "Y", "Si", "Y", "Ge", "Ge", "Ge", "Sn", "Sn", "Sn", "Y", "Y", "Sn", "Sn", "Sn", "Sn", "Sn", "Sn", "Sn", "Sn", "Sn", "Y", "Y", "Y", "Sn", "Sn", "Sn", "Sn", "Sn", "Sn", "Sn", "Sn", "Sn", "Y", "Y", "Y", "Sn", "Sn", "Sn", "Sn", "Sn", "Sn", "Sn", "Sn", "Sn", "Y", "Y", "Y"], "cartesian_positions_angstrom": [[6.515, 4.372, -17.743], [1.315, 0.67, -17.561], [4.497, 8.584, -17.048], [2.271, 6.568, -17.275], [4.162, 0.967, -16.316], [7.256, 6.939, -16.18], [7.054, 10.109, -16.093], [6.798, 1.895, -16.309], [1.246, 3.606, -16.007], [4.181, 4.368, -16.095], [2.098, 9.462, -15.032], [2.043, 1.53, -13.904], [1.808, 6.886, -13.822], [7.786, 5.357, -13.812], [5.862, 7.018, -13.739], [5.986, 1.451, -13.781], [3.904, 5.637, -13.768], [0.085, 11.136, -13.668], [4.015, 11.107, -13.665], [1.947, 8.256, -11.799], [1.987, 2.723, -11.798], [5.879, 2.816, -11.798], [3.903, 4.176, -11.838], [0.03, 9.695, -11.741], [5.916, 8.305, -11.759], [0.029, 4.133, -11.767], [3.927, 9.659, -11.745], [5.876, 1.38, -9.848], [1.982, 6.92, -9.802], [1.973, 1.387, -9.806], [3.938, 5.532, -9.839], [5.896, 6.926, -9.8], [0.011, 11.098, -9.798], [0.018, 5.54, -9.817], [3.916, 11.079, -9.8], [5.885, 2.767, -7.87], [1.967, 8.317, -7.847], [1.97, 2.773, -7.848], [5.89, 8.306, -7.838], [3.929, 4.16, -7.862], [7.848, 4.156, -7.854], [0.002, 9.703, -7.842], [3.932, 9.696, -7.838], [0.005, 0.0, -5.882], [0.003, 5.538, -5.886], [3.927, 0.001, -5.882], [3.926, 5.54, -5.89], [5.886, 6.926, -5.876], [5.886, 1.39, -5.892], [1.963, 6.928, -5.885], [1.966, 1.388, -5.884], [1.96, 2.772, -3.921], [1.96, 8.317, -3.921], [5.881, 2.772, -3.921], [5.881, 8.317, -3.921], [0.0, 9.703, -3.921], [0.0, 4.158, -3.921], [3.921, 9.703, -3.921], [3.921, 4.158, -3.921], [3.921, 5.545, -1.96], [3.921, 0.0, -1.96], [0.0, 5.545, -1.96], [0.0, 0.0, -1.96], [1.96, 1.386, -1.96], [1.96, 6.931, -1.96], [5.881, 1.386, -1.96], [5.881, 6.931, -1.96], [5.881, 8.317, 0.0], [5.881, 2.772, 0.0], [1.96, 8.317, 0.0], [1.96, 2.772, 0.0], [3.921, 4.158, 0.0], [3.921, 9.703, 0.0], [0.0, 4.158, 0.0], [0.0, 9.703, 0.0], [0.0, 0.0, 1.96], [0.0, 5.545, 1.96], [3.921, 0.0, 1.96], [3.921, 5.545, 1.96], [5.881, 6.931, 1.96], [5.881, 1.386, 1.96], [1.96, 6.931, 1.96], [1.96, 1.386, 1.96], [1.96, 2.772, 3.921], [1.96, 8.317, 3.921], [5.881, 2.772, 3.921], [5.881, 8.317, 3.921], [0.0, 9.703, 3.921], [0.0, 4.158, 3.921], [3.921, 9.703, 3.921], [3.921, 4.158, 3.921], [3.923, 5.576, 5.855], [3.926, -0.026, 5.91], [0.0, 5.572, 5.847], [0.0, -0.024, 5.921], [1.966, 1.358, 5.879], [1.958, 6.961, 5.892], [5.884, 1.36, 5.876], [5.884, 6.961, 5.897], [0.012, 4.1, 7.718], [3.933, 4.108, 7.738], [1.949, 8.34, 7.866], [3.926, 9.705, 7.917], [5.893, 8.315, 7.893], [5.891, 2.74, 7.838], [1.97, 2.741, 7.838], [7.833, 9.733, 7.949], [0.036, 5.5, 9.618], [3.918, 5.501, 9.654], [1.962, 6.951, 9.791], [5.951, 6.933, 9.844], [3.894, 11.144, 9.874], [5.87, 1.423, 9.859], [1.937, 1.464, 9.87], [7.848, 11.131, 9.961], [0.009, 4.231, 11.622], [3.762, 4.254, 11.714], [5.81, 2.982, 11.73], [3.98, 7.344, 11.914], [1.898, 2.707, 11.972], [0.16, 7.12, 12.227], [3.988, 10.532, 12.195], [0.11, 10.731, 12.368], [2.005, 9.223, 12.808], [6.018, 9.224, 13.317], [2.608, 5.698, 14.04], [5.07, 2.141, 14.171], [2.253, 0.735, 14.274], [-0.042, 3.918, 14.408], [2.322, 8.683, 15.526], [5.098, 5.188, 15.558], [7.622, 7.054, 15.536], [7.44, 1.199, 15.829], [5.094, 10.463, 15.773], [2.631, 3.342, 16.026], [2.714, 0.509, 17.607], [5.315, 7.873, 17.358], [0.055, 4.407, 17.558], [0.001, 9.813, 17.725], [2.736, 6.162, 17.761], [5.308, 2.564, 17.829], [2.668, 8.974, 19.326], [5.289, 5.268, 19.439], [0.129, 1.497, 19.336], [0.036, 7.074, 19.281], [2.67, 3.36, 19.416], [5.252, 10.816, 19.366], [0.119, 9.859, 21.102], [2.663, 6.21, 21.066], [5.365, 2.42, 21.102], [5.303, 8.078, 21.002], [0.091, 4.306, 20.984], [2.709, 0.645, 21.193], [0.004, 7.076, 22.842], [2.635, 3.413, 22.849], [5.328, 10.749, 22.93], [5.387, 5.32, 22.744], [0.179, 1.581, 22.95], [2.786, 9.02, 22.849], [5.301, 8.121, 24.646], [0.189, 4.325, 24.544], [2.816, 0.569, 24.662], [2.739, 6.247, 24.274], [5.335, 2.56, 24.317], [0.149, 9.813, 24.491]]}}], "notes_on_the_results": {"notes": ["the search could add or remove atoms at the chemical potentials given, as if from a reservoir, and the interface energy includes what that gained; had the two crystals been their only source, with pure elements left over, the same cells would give 0.88 J/m², or less if those elements reacted in turn"]}, "run_times": ["structure search with the learned potential PET-MAD, 2 runs (112 to 165 atoms): 337 to 409 s each on 16 vCPUs (Intel Xeon).", "r²SCAN relaxation in our DFT code, 2 runs (112 to 165 atoms): 198 to 212 s each on 16 vCPUs (AMD EPYC).", "r²SCAN single point in our DFT code (112 atoms): 988 s on 16 vCPUs (Intel Xeon).", "r²SCAN single point in our DFT code (165 atoms): 194 s on 16 vCPUs (AMD EPYC)."]}